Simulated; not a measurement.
{"material": "In(101) on B-ended HfB₂(0001) (aluminium diboride structure)", "family": "metal films on borides", "design": {"metal": "In(101)", "substrate": "HfB2(0001):B"}, "interface": "In(101) on B-ended HfB₂(0001) (aluminium diboride structure)", "metal_structure": "body-centred tetragonal", "model": "A clean film on a clean face, at 0 K. It is strained to a common cell with at least six of its atoms to a layer, and never to a smaller one or a multiple of that, even where the two lattices match, so it usually meets the face at many different sites. The work of adhesion is the work to part them, or twice the metal's surface energy if that is less. The contact angle follows from it by the Young–Dupré equation.", "method": "r²SCAN+rVV10 with PAW at 450 eV, in the DFT code. The learned potential PET-MAD searched for the face's reconstruction and the film's placing, and DFT relaxed the lowest that it found, with the ceramic's lower half held and the film's outer layers rigid. There is no dipole correction. Each material's crystal and surface energy, and an insulator's band edges, were calculated once beforehand, and aren't among this design's timed runs.", "check_against_measurements": {"summary": "The work of adhesion was compared with published wetting, mostly read at second hand (Samsonov 1973, Passerone 2006 and 2007, and others). Nearly all is of liquid drops, whose works were divided by 0.78, the median ratio of the liquids' measured tensions to the calculated surface energies. On 18 pairs, changes were 1.21 J/m² off, against 1.36 for predicting none. All 18 were calculated to wet fully, though 13 were measured at over 90°, perhaps on oxidised faces. Each value is then twice the metal's surface energy, whatever the substrate. With one disputed pair, Cu on TiB₂, the method is no better than predicting no change. The height is unchecked. Those pairs are all on TiB₂, ZrB₂ and HfB₂, so the other borides are unchecked, as are films of Sb, Bi and compounds.", "properties": {"work of adhesion": {"bar": "missed, with an error in a change of 1.21 J/m² where at most 0.45 was allowed, and 55% of signs right where 80% were needed", "least_change_taken_as_resolved": "1.3 J/m²"}}}, "work_of_adhesion_J_per_m2": 1.03, "work_to_part_J_per_m2": 2.44, "work_to_part_before_sides_relax_J_per_m2": 2.64, "work_to_part_by_PET_MAD_J_per_m2": 1.5, "given_back_as_sides_relax_J_per_m2": {"film": 0.11, "ceramic": 0.08}, "contact_angle_degrees": 0, "metal_surface_energy_J_per_m2": 0.52, "ceramic_surface_energy_mean_of_both_faces_J_per_m2": 4.41, "first_layer_above_highest_ceramic_atom_angstrom": 2.25, "first_layer_to_nearest_ceramic_atom": {"In–Hf": {"least_angstrom": 3.66, "mean_angstrom": 4.14, "film_atoms": 8, "film_atoms_near_the_least": 2, "near_means_within_angstrom": 0.35}, "In–B": {"least_angstrom": 2.39, "mean_angstrom": 2.45, "film_atoms": 8, "film_atoms_near_the_least": 8, "near_means_within_angstrom": 0.35}}, "in_the_top_angstrom_of_a_cell_of_the_bare_face": "2 B", "area_angstrom2": 76.5, "film_principal_strains": [0.0473, -0.0391], "angle_as_laid_between_film_shortest_in_plane_bond_and_face_shortest_repeat_degrees": 19.1, "k_mesh": [3, 3, 1], "structure_relaxed_by_PET_MAD": {"cell_angstrom": [[-1.566, 8.138, 0.0], [-9.397, 0.0, 0.0], [0.0, 0.0, 30.115]], "elements": ["Hf", "Hf", "Hf", "Hf", "Hf", "Hf", "Hf", "Hf", "Hf", "B", "B", "B", "B", "B", "B", "B", "B", "B", "B", "B", "B", "B", "B", "B", "B", "B", "B", "Hf", "Hf", "Hf", "Hf", "Hf", "Hf", "Hf", "Hf", "Hf", "B", "B", "B", "B", "B", "B", "B", "B", "B", "B", "B", "B", "B", "B", "B", "B", "B", "B", "Hf", "Hf", "Hf", "Hf", "Hf", "Hf", "Hf", "Hf", "Hf", "B", "B", "B", "B", "B", "B", "B", "B", "B", "B", "B", "B", "B", "B", "B", "B", "B", "B", "In", "In", "In", "In", "In", "In", "In", "In", "In", "In", "In", "In", "In", "In", "In", "In", "In", "In", "In", "In", "In", "In", "In", "In", "In", "In", "In", "In", "In", "In", "In", "In"], "positions_angstrom": [[-6.264, 0.0, 5.5], [-7.831, 2.713, 5.5], [-9.397, 5.426, 5.5], [-3.132, 0.0, 5.5], [-4.698, 2.713, 5.5], [-6.264, 5.426, 5.5], [-9.397, 0.0, 5.5], [-1.566, 2.713, 5.5], [-3.132, 5.426, 5.5], [-6.264, 1.808, 7.176], [-7.83, 4.521, 7.176], [-9.396, 7.234, 7.176], [-3.132, 1.808, 7.176], [-4.698, 4.521, 7.176], [-6.264, 7.234, 7.176], [-9.396, 1.808, 7.176], [-1.566, 4.521, 7.176], [-3.132, 7.234, 7.176], [-4.699, 0.905, 7.176], [-6.265, 3.617, 7.176], [-7.831, 6.33, 7.176], [-1.567, 0.905, 7.176], [-3.133, 3.617, 7.176], [-4.699, 6.33, 7.176], [-7.831, 0.905, 7.176], [-9.398, 3.617, 7.176], [-1.567, 6.33, 7.176], [-6.265, 0.0, 8.914], [-7.831, 2.713, 8.914], [-9.397, 5.425, 8.914], [-3.132, 0.0, 8.914], [-4.698, 2.713, 8.914], [-6.265, 5.425, 8.914], [0.0, 0.0, 8.914], [-1.566, 2.713, 8.914], [-3.132, 5.425, 8.914], [-6.261, 1.806, 10.655], [-7.828, 4.522, 10.657], [-9.395, 7.229, 10.654], [-3.133, 1.807, 10.657], [-4.696, 4.521, 10.66], [-6.262, 7.23, 10.661], [-9.398, 1.808, 10.652], [-1.566, 4.521, 10.657], [-3.133, 7.23, 10.657], [-4.695, 0.902, 10.656], [-6.262, 3.618, 10.657], [-7.827, 6.328, 10.658], [-1.568, 0.903, 10.655], [-3.132, 3.618, 10.659], [-4.698, 6.328, 10.661], [-7.828, 0.902, 10.653], [-9.397, 3.619, 10.655], [-1.565, 6.327, 10.657], [-6.263, -0.006, 12.407], [-7.828, 2.711, 12.389], [-9.393, 5.426, 12.417], [-3.127, 0.006, 12.418], [-4.701, 2.706, 12.416], [-6.259, 5.423, 12.431], [-0.002, 0.002, 12.391], [-1.565, 2.718, 12.407], [-3.132, 5.427, 12.425], [-6.262, 1.798, 14.099], [-7.828, 4.528, 14.1], [-9.391, 7.232, 14.072], [-3.127, 1.815, 14.084], [-4.686, 4.512, 14.092], [-6.257, 7.238, 14.11], [-9.4, 1.812, 14.071], [-1.562, 4.513, 14.079], [-3.129, 7.231, 14.096], [-4.69, 0.896, 14.069], [-6.258, 3.614, 14.103], [-7.825, 6.339, 14.089], [-1.56, 0.909, 14.101], [-3.13, 3.615, 14.098], [-4.696, 6.336, 14.092], [-7.826, 0.895, 14.068], [-9.401, 3.62, 14.081], [-1.559, 6.321, 14.089], [-6.984, 8.944, 16.414], [-9.529, 10.938, 15.989], [-13.355, 9.908, 16.449], [-9.492, 14.166, 16.457], [-12.6, 12.875, 16.44], [-15.844, 12.024, 16.438], [-10.81, 7.97, 16.037], [-15.486, 15.013, 16.447], [-9.366, 7.728, 18.985], [-12.015, 9.742, 19.226], [-15.405, 8.64, 19.352], [-11.402, 12.805, 19.242], [-14.795, 11.708, 19.343], [-8.79, 10.718, 19.022], [-14.137, 14.786, 19.241], [-17.479, 13.714, 19.175], [-7.509, 7.316, 21.916], [-10.25, 9.351, 21.916], [-13.578, 8.334, 21.916], [-9.662, 12.403, 21.916], [-12.99, 11.385, 21.916], [-16.318, 10.368, 21.916], [-12.403, 14.437, 21.916], [-15.731, 13.42, 21.916], [-8.423, 9.045, 24.615], [-11.164, 11.079, 24.615], [-14.492, 10.062, 24.615], [-10.577, 14.131, 24.615], [-13.905, 13.114, 24.615], [-17.233, 12.096, 24.615], [-11.751, 8.028, 24.615], [-16.646, 15.148, 24.615]]}, "structure_relaxed_by_DFT": {"cell_angstrom": [[-1.566, 8.138, 0.0], [-9.397, 0.0, 0.0], [0.0, 0.0, 30.115]], "elements": ["Hf", "Hf", "Hf", "Hf", "Hf", "Hf", "Hf", "Hf", "Hf", "B", "B", "B", "B", "B", "B", "B", "B", "B", "B", "B", "B", "B", "B", "B", "B", "B", "B", "Hf", "Hf", "Hf", "Hf", "Hf", "Hf", "Hf", "Hf", "Hf", "B", "B", "B", "B", "B", "B", "B", "B", "B", "B", "B", "B", "B", "B", "B", "B", "B", "B", "Hf", "Hf", "Hf", "Hf", "Hf", "Hf", "Hf", "Hf", "Hf", "B", "B", "B", "B", "B", "B", "B", "B", "B", "B", "B", "B", "B", "B", "B", "B", "B", "B", "In", "In", "In", "In", "In", "In", "In", "In", "In", "In", "In", "In", "In", "In", "In", "In", "In", "In", "In", "In", "In", "In", "In", "In", "In", "In", "In", "In", "In", "In", "In", "In"], "positions_angstrom": [[-6.264, 0.0, 5.5], [-7.831, 2.713, 5.5], [-9.397, 5.426, 5.5], [-3.132, 0.0, 5.5], [-4.698, 2.713, 5.5], [-6.264, 5.426, 5.5], [-9.397, 0.0, 5.5], [-1.566, 2.713, 5.5], [-3.132, 5.426, 5.5], [-6.264, 1.808, 7.176], [-7.83, 4.521, 7.176], [-9.396, 7.234, 7.176], [-3.132, 1.808, 7.176], [-4.698, 4.521, 7.176], [-6.264, 7.234, 7.176], [-9.396, 1.808, 7.176], [-1.566, 4.521, 7.176], [-3.132, 7.234, 7.176], [-4.699, 0.905, 7.176], [-6.265, 3.617, 7.176], [-7.831, 6.33, 7.176], [-1.567, 0.905, 7.176], [-3.133, 3.617, 7.176], [-4.699, 6.33, 7.176], [-7.831, 0.905, 7.176], [-9.398, 3.617, 7.176], [-1.567, 6.33, 7.176], [-6.265, 0.0, 8.914], [-7.831, 2.713, 8.914], [-9.397, 5.425, 8.914], [-3.132, 0.0, 8.914], [-4.698, 2.713, 8.914], [-6.265, 5.425, 8.914], [0.0, 0.0, 8.914], [-1.566, 2.713, 8.914], [-3.132, 5.425, 8.914], [-6.264, 1.808, 10.647], [-7.83, 4.522, 10.651], [-9.396, 7.231, 10.647], [-3.133, 1.808, 10.65], [-4.699, 4.521, 10.651], [-6.265, 7.232, 10.652], [-9.398, 1.808, 10.646], [-1.566, 4.522, 10.648], [-3.134, 7.232, 10.649], [-4.698, 0.902, 10.648], [-6.263, 3.618, 10.65], [-7.83, 6.328, 10.649], [-1.567, 0.903, 10.647], [-3.132, 3.617, 10.651], [-4.699, 6.329, 10.65], [-7.83, 0.902, 10.647], [-9.397, 3.618, 10.647], [-1.566, 6.328, 10.651], [-6.268, -0.005, 12.382], [-7.832, 2.708, 12.364], [-9.395, 5.423, 12.394], [-3.127, 0.004, 12.387], [-4.705, 2.705, 12.386], [-6.261, 5.421, 12.399], [0.0, 0.004, 12.37], [-1.564, 2.714, 12.38], [-3.133, 5.425, 12.389], [-6.267, 1.801, 14.077], [-7.828, 4.524, 14.078], [-9.39, 7.23, 14.059], [-3.132, 1.811, 14.066], [-4.693, 4.515, 14.064], [-6.261, 7.239, 14.083], [-9.404, 1.81, 14.064], [-1.57, 4.516, 14.062], [-3.131, 7.227, 14.072], [-4.696, 0.895, 14.05], [-6.262, 3.616, 14.078], [-7.824, 6.333, 14.073], [-1.563, 0.905, 14.072], [-3.134, 3.612, 14.071], [-4.695, 6.337, 14.069], [-7.825, 0.898, 14.07], [-9.403, 3.614, 14.068], [-1.567, 6.322, 14.068], [-6.86, 8.968, 16.395], [-9.538, 10.979, 16.018], [-13.242, 9.849, 16.408], [-9.46, 14.238, 16.465], [-12.543, 12.815, 16.445], [-15.739, 12.002, 16.396], [-10.687, 7.9, 16.109], [-15.389, 14.965, 16.444], [-9.272, 7.757, 19.082], [-12.052, 9.777, 19.278], [-15.455, 8.659, 19.374], [-11.338, 12.874, 19.245], [-14.772, 11.704, 19.345], [-8.855, 10.787, 19.09], [-14.065, 14.807, 19.266], [-17.309, 13.727, 19.093], [-7.547, 7.342, 21.972], [-10.287, 9.377, 21.972], [-13.616, 8.36, 21.972], [-9.7, 12.428, 21.972], [-13.028, 11.411, 21.972], [-16.356, 10.394, 21.972], [-12.441, 14.463, 21.972], [-15.769, 13.446, 21.972], [-8.461, 9.071, 24.671], [-11.202, 11.105, 24.671], [-14.53, 10.088, 24.671], [-10.614, 14.157, 24.671], [-13.943, 13.14, 24.671], [-17.271, 12.122, 24.671], [-11.789, 8.053, 24.671], [-16.683, 15.174, 24.671]]}, "work_of_adhesion_is_capped": "The calculated work to part is larger than the metal's own work of cohesion, so the work of adhesion is the latter. The work to part is the interface's, and a margin of under about 0.1 J/m² doesn't settle which would break first.", "run_times": ["search of a film's placings with PET-MAD (113 atoms): 92 s on 16 vCPUs (AMD EPYC).", "r²SCAN+rVV10 relaxation of a slab, 5 runs (32 to 113 atoms): 34 to 225 s each on 16 vCPUs (AMD EPYC, Intel Xeon)."]}